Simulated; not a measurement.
{"material": "amorphous Si₀.₉Ga₀.₁O₁.₄₂N₀.₃₅ on Si", "family": "amorphous insulators on silicon, germanium and other cubic channels", "design": {"channel": "Si", "host": "Si", "guest": "Ga", "share": 0.1, "nitrogen": 0.2}, "what": "one periodic stack of amorphous Si₀.₉Ga₀.₁O₁.₄₂N₀.₃₅ and Si(001), with two interfaces", "formula": "Ga5N21O82Si133", "method": "A stack is periodic, with two abrupt interfaces on Si(001), and has no native oxide, interlayer, hydrogen or fixed charge. The insulator has just enough extra anions to take the electrons of the faces' cut bonds. The insulator was melted and quenched between the faces by the learned potential PET-MAD, with every mass set to 25 u, under restraints that keep the channel whole, its back bonds free of anions, the anions apart and the film unpolarised. Then r²SCAN relaxed it for up to about eight steps at one k-point, with the channel's inner planes held, and lined up the two sides by the potentials at their atoms. The insulator's edges are medians over 5 cells of the glass alone, which PET-MAD quenched and r²SCAN relaxed. They are from PBE0 with 1/ε∞ of exact exchange, in one snapshot of PET-MAD's zero-point and 300 K vibrations. The channel's edges are HSE06's at r²SCAN's lattice, with the valence edge raised as spin–orbit coupling raises r²SCAN's. The code is our DFT code, but for the channel's lattice and spin–orbit shift and the glass's ε∞, which are VASP's.", "check_against_measurements": {"summary": "This method failed its check, against internal photoemission from one group on 12 channels and photoemission from seven groups on silicon. Between channels, a change in the insulator's conduction edge over the channel's valence edge was 0.68 eV off (root mean square), where 0.5 was allowed and predicting no change gives 0.70. A change of insulator was 0.69 eV off for electrons, against 0.64, and 0.87 for holes, against 0.92. Without silica, both were about twice as far off as predicting no change. Against internal photoemission, the conduction edges of insulators other than silica lay 0.5 eV too low on silicon, on average, and 0.5 eV too high on germanium. Barriers for holes were 0.7 eV too high on average, and Al₂O₃'s and HfO₂'s on silicon 0.9 to 2.3 eV too high. Nine of the alloy channels weren't compared, SiGe among them. The channel's gap, which the barrier for electrons subtracts, is unchecked, as are the density, the permittivity and the bonds.", "properties": {}}, "caveats": ["The potential feels no long-range field, and it sets where the ions near the interface end up, and so the interface's dipole. Melting eight pairs again in r²SCAN moved their mean barriers by up to 0.7 eV, and the standard errors leave that out.", "A stack has a gap if r²SCAN gives it over 0.3 eV at its one k-point. The others are averaged in, and the mean is unsound if they are the majority.", "By our own rule, a cell is partly crystallised if its cations' strongest Bragg peak is over half a perfect crystal's. Glassy ones have 0.15 to 0.4 of it, and some lie between.", "The hybrid's gaps of these glasses can miss those of real films by about 2 eV either way. Silica's is 9.9 eV against a measured 8.9 (Afanas'ev and Stesmans, 2000)."], "against_photoemission": "This very pair wasn't compared. In the check's SiO₂ on Si, the insulator's conduction edge over the channel's valence edge is 0.11 eV below the median of 3 series of measurements (whose values span 0.2 eV), and the barrier for holes is 1.13 eV above the median of 5 series of measurements (whose values span 0.5 eV). Nitrogen moves the valence edge, and this design may miss by another amount.", "this_stack": {"electron_barrier_ev": 3.564, "hole_barrier_ev": 2.696, "r2scan_gap_at_one_k_point_ev": 0.488}, "mean_of_all_stacks": {"electron_barrier_ev": 2.432, "hole_barrier_ev": 3.837, "percent_with_a_gap": 60.0}, "partly_crystallised": false, "strongest_bragg_peak_of_the_cations": 0.246, "mean_atom_of_the_channel_faces": {"bonds_to_insulator_anions": 1.875, "bonds_to_insulator_cations": 0.062, "bonds_along_the_face": 0.125, "share_with_under_four_bonds": 0.0}, "largest_force_left_ev_angstrom": 0.112, "quench_ps": 13.8, "structure_from_learned_potential": {"lattice_angstrom": [[10.88, 0.0, 0.0], [0.0, 10.88, 0.0], [0.0, 0.0, 32.89]], "sites_fractional": [["Si", 0.96, 0.9538, 0.4079], ["Si", 0.2564, 0.2618, 0.4085], ["Si", 0.9589, 0.4625, 0.4195], ["Si", 0.2748, 0.7512, 0.4162], ["Si", 0.4734, 0.9647, 0.4171], ["Si", 0.7378, 0.2638, 0.4107], ["Si", 0.469, 0.4636, 0.4084], ["Si", 0.7873, 0.8156, 0.4101], ["Si", 0.1109, 0.3757, 0.3731], ["Si", 0.3747, 0.1154, 0.3732], ["Si", 0.1256, 0.8604, 0.3746], ["Si", 0.3715, 0.619, 0.3705], ["Si", 0.6175, 0.3747, 0.3659], ["Si", 0.8638, 0.1201, 0.373], ["Si", 0.62, 0.8791, 0.3711], ["Si", 0.8688, 0.6272, 0.3793], ["Si", 0.9934, 0.245, 0.3316], ["Si", 0.2453, 0.9944, 0.3323], ["Si", 0.9965, 0.7419, 0.3328], ["Si", 0.2419, 0.4969, 0.3309], ["Si", 0.4938, 0.2415, 0.3296], ["Si", 0.7454, 0.9999, 0.3295], ["Si", 0.4993, 0.7465, 0.331], ["Si", 0.7505, 0.5068, 0.3316], ["Si", 0.125, 0.125, 0.2894], ["Si", 0.375, 0.375, 0.2894], ["Si", 0.125, 0.625, 0.2894], ["Si", 0.375, 0.875, 0.2894], ["Si", 0.625, 0.125, 0.2894], ["Si", 0.875, 0.375, 0.2894], ["Si", 0.625, 0.625, 0.2894], ["Si", 0.875, 0.875, 0.2894], ["Si", 0.0, 0.0, 0.2481], ["Si", 0.25, 0.25, 0.2481], ["Si", 0.0, 0.5, 0.2481], ["Si", 0.25, 0.75, 0.2481], ["Si", 0.5, 0.0, 0.2481], ["Si", 0.75, 0.25, 0.2481], ["Si", 0.5, 0.5, 0.2481], ["Si", 0.75, 0.75, 0.2481], ["Si", 0.125, 0.375, 0.2067], ["Si", 0.375, 0.125, 0.2067], ["Si", 0.125, 0.875, 0.2067], ["Si", 0.375, 0.625, 0.2067], ["Si", 0.625, 0.375, 0.2067], ["Si", 0.875, 0.125, 0.2067], ["Si", 0.625, 0.875, 0.2067], ["Si", 0.875, 0.625, 0.2067], ["Si", 0.0, 0.25, 0.1654], ["Si", 0.25, 0.0, 0.1654], ["Si", 0.0, 0.75, 0.1654], ["Si", 0.25, 0.5, 0.1654], ["Si", 0.5, 0.25, 0.1654], ["Si", 0.75, 0.0, 0.1654], ["Si", 0.5, 0.75, 0.1654], ["Si", 0.75, 0.5, 0.1654], ["Si", 0.125, 0.125, 0.124], ["Si", 0.375, 0.375, 0.124], ["Si", 0.125, 0.625, 0.124], ["Si", 0.375, 0.875, 0.124], ["Si", 0.625, 0.125, 0.124], ["Si", 0.875, 0.375, 0.124], ["Si", 0.625, 0.625, 0.124], ["Si", 0.875, 0.875, 0.124], ["Si", 0.0037, 0.0, 0.082], ["Si", 0.2534, 0.2492, 0.0816], ["Si", 0.0082, 0.4947, 0.084], ["Si", 0.2444, 0.7587, 0.0829], ["Si", 0.5052, 0.9937, 0.082], ["Si", 0.7505, 0.2531, 0.0832], ["Si", 0.5006, 0.5027, 0.0813], ["Si", 0.7516, 0.7467, 0.0815], ["Si", 0.1321, 0.3765, 0.0396], ["Si", 0.3883, 0.13, 0.0416], ["Si", 0.1223, 0.8793, 0.0368], ["Si", 0.3725, 0.6371, 0.0436], ["Si", 0.633, 0.3815, 0.0402], ["Si", 0.8868, 0.1354, 0.0433], ["Si", 0.6258, 0.8656, 0.0376], ["Si", 0.8896, 0.6231, 0.044], ["Si", 0.9946, 0.2697, 0.9971], ["Si", 0.2815, 0.9875, 0.0024], ["Si", 0.016, 0.7265, 0.9966], ["Si", 0.2316, 0.5344, 0.0033], ["Si", 0.5363, 0.2346, 0.9991], ["Si", 0.7416, 0.0256, 0.0078], ["Si", 0.4741, 0.7587, 0.9948], ["Si", 0.7929, 0.4776, 0.0032], ["O", 0.2476, 0.7606, 0.8333], ["O", 0.6826, 0.1808, 0.898], ["O", 0.31, 0.0249, 0.6571], ["Si", 0.9241, 0.6595, 0.8157], ["Si", 0.2556, 0.3581, 0.7095], ["O", 0.3547, 0.3719, 0.4186], ["Ga", 0.7603, 0.2872, 0.8641], ["Ga", 0.9858, 0.4448, 0.7074], ["N", 0.7546, 0.5537, 0.62], ["Ga", 0.5774, 0.6061, 0.6143], ["O", 0.9368, 0.9095, 0.7292], ["Si", 0.5429, 0.1607, 0.4742], ["O", 0.8585, 0.401, 0.8914], ["N", 0.4427, 0.6549, 0.5799], ["Ga", 0.3162, 0.0649, 0.8583], ["Si", 0.6965, 0.1484, 0.6078], ["O", 0.7582, 0.8566, 0.4581], ["O", 0.7991, 0.1798, 0.7338], ["Si", 0.2884, 0.6095, 0.5863], ["O", 0.6061, 0.4228, 0.5259], ["O", 0.1861, 0.2032, 0.4484], ["N", 0.9366, 0.6576, 0.87], ["N", 0.686, 0.5783, 0.8908], ["Si", 0.3904, 0.9632, 0.9342], ["N", 0.0489, 0.8799, 0.6521], ["Si", 0.84, 0.3984, 0.7882], ["N", 0.3478, 0.9125, 0.8891], ["O", 0.0702, 0.2052, 0.9585], ["Si", 0.8514, 0.9378, 0.4871], ["Si", 0.3899, 0.575, 0.9306], ["Si", 0.8339, 0.5337, 0.8719], ["O", 0.5088, 0.2645, 0.9513], ["O", 0.2017, 0.704, 0.6116], ["O", 0.7366, 0.5635, 0.9679], ["Si", 0.1423, 0.7906, 0.7964], ["Si", 0.3298, 0.4248, 0.7899], ["O", 0.0431, 0.9005, 0.8031], ["O", 0.0783, 0.7335, 0.509], ["Si", 0.523, 0.9692, 0.5737], ["N", 0.8429, 0.2585, 0.8138], ["O", 0.9559, 0.4021, 0.7581], ["O", 0.2735, 0.0668, 0.954], ["Si", 0.22, 0.6886, 0.504], ["O", 0.8201, 0.1652, 0.5797], ["Si", 0.4699, 0.7341, 0.5356], ["Si", 0.3138, 0.1018, 0.6161], ["O", 0.6226, 0.2722, 0.5918], ["O", 0.1671, 0.1097, 0.8844], ["O", 0.4187, 0.3397, 0.5589], ["N", 0.1321, 0.4066, 0.6799], ["O", 0.5373, 0.0187, 0.4586], ["O", 0.8595, 0.3424, 0.6742], ["O", 0.2322, 0.0384, 0.5092], ["O", 0.7188, 0.1676, 0.6559], ["Si", 0.5036, 0.487, 0.6766], ["O", 0.5181, 0.6312, 0.6669], ["N", 0.3754, 0.0034, 0.5789], ["O", 0.7007, 0.401, 0.7669], ["N", 0.612, 0.3802, 0.8428], ["Si", 0.2574, 0.7895, 0.8823], ["Si", 0.91, 0.9027, 0.7778], ["O", 0.8187, 0.0129, 0.7914], ["Ga", 0.4097, 0.6953, 0.8037], ["Si", 0.1159, 0.2258, 0.5626], ["Si", 0.893, 0.5838, 0.5956], ["O", 0.7528, 0.5283, 0.4781], ["O", 0.3339, 0.5692, 0.7808], ["O", 0.5629, 0.6558, 0.5078], ["Si", 0.7745, 0.4775, 0.669], ["O", 0.8564, 0.354, 0.4204], ["Si", 0.5427, 0.1725, 0.9118], ["O", 0.3133, 0.4975, 0.9634], ["O", 0.3765, 0.0047, 0.7312], ["O", 0.3035, 0.6643, 0.9042], ["O", 0.3975, 0.2018, 0.4786], ["O", 0.0088, 0.1651, 0.535], ["Si", 0.1819, 0.1797, 0.9264], ["Si", 0.8629, 0.1839, 0.5336], ["O", 0.126, 0.628, 0.9853], ["N", 0.9438, 0.7648, 0.9525], ["N", 0.8439, 0.5259, 0.8188], ["N", 0.2636, 0.4701, 0.6097], ["O", 0.3644, 0.238, 0.6269], ["N", 0.8967, 0.5759, 0.5424], ["Si", 0.229, 0.9951, 0.5567], ["O", 0.3834, 0.4342, 0.6983], ["Si", 0.2742, 0.0682, 0.7028], ["Si", 0.8698, 0.4707, 0.5031], ["O", 0.2856, 0.2154, 0.7039], ["O", 0.2483, 0.3122, 0.9162], ["Si", 0.659, 0.6462, 0.9364], ["O", 0.1395, 0.8825, 0.569], ["Si", 0.0948, 0.812, 0.6122], ["O", 0.8097, 0.0722, 0.5045], ["O", 0.9423, 0.0999, 0.6764], ["O", 0.4615, 0.8407, 0.7862], ["Si", 0.5596, 0.3008, 0.5489], ["Si", 0.6091, 0.5254, 0.4906], ["Si", 0.3498, 0.9295, 0.7723], ["O", 0.2069, 0.2742, 0.5259], ["O", 0.2997, 0.3881, 0.8379], ["O", 0.0618, 0.6646, 0.7944], ["N", 0.6309, 0.0142, 0.6016], ["O", 0.6255, 0.18, 0.7894], ["O", 0.8895, 0.3732, 0.9851], ["O", 0.9806, 0.4854, 0.4688], ["O", 0.5467, 0.8598, 0.5424], ["O", 0.8465, 0.3283, 0.5177], ["O", 0.3379, 0.7766, 0.5156], ["Si", 0.3528, 0.3342, 0.8805], ["Si", 0.9798, 0.7736, 0.9006], ["O", 0.519, 0.0338, 0.9305], ["O", 0.5792, 0.1751, 0.5229], ["Si", 0.1199, 0.4299, 0.6283], ["N", 0.3773, 0.8781, 0.9777], ["O", 0.6973, 0.7905, 0.9396], ["O", 0.1373, 0.027, 0.7137], ["O", 0.1194, 0.8171, 0.8963], ["O", 0.4432, 0.4638, 0.898], ["O", 0.9706, 0.9656, 0.4581], ["N", 0.6353, 0.243, 0.446], ["Si", 0.774, 0.1527, 0.7823], ["N", 0.4271, 0.1975, 0.8767], ["O", 0.8751, 0.8415, 0.5243], ["O", 0.4582, 0.3571, 0.7781], ["O", 0.5242, 0.5061, 0.4516], ["O", 0.6412, 0.4378, 0.6873], ["Si", 0.8253, 0.8658, 0.9398], ["O", 0.8686, 0.5607, 0.6944], ["O", 0.304, 0.0261, 0.8061], ["O", 0.2372, 0.8288, 0.7613], ["O", 0.9666, 0.7314, 0.5881], ["O", 0.2274, 0.3765, 0.7576], ["O", 0.8502, 0.7723, 0.7937], ["O", 0.0736, 0.3248, 0.596], ["N", 0.1829, 0.1122, 0.5883], ["O", 0.813, 0.9874, 0.9661], ["Si", 0.9568, 0.7242, 0.5364], ["Si", 0.0152, 0.9711, 0.6905], ["Si", 0.5957, 0.3285, 0.7937], ["N", 0.5073, 0.6572, 0.9525], ["O", 0.2353, 0.5852, 0.5395], ["Si", 0.8312, 0.1925, 0.6864], ["O", 0.4966, 0.4391, 0.6278], ["O", 0.6426, 0.1304, 0.9964], ["O", 0.2295, 0.664, 0.4553], ["O", 0.881, 0.8884, 0.8945], ["Si", 0.5705, 0.5131, 0.863], ["N", 0.372, 0.8593, 0.4275], ["Si", 0.2565, 0.1784, 0.4915], ["O", 0.0046, 0.525, 0.6217], ["O", 0.5031, 0.6236, 0.8413], ["Si", 0.3822, 0.3691, 0.6053]]}, "structure_after_r2scan": {"lattice_angstrom": [[10.88, 0.0, 0.0], [0.0, 10.88, 0.0], [0.0, 0.0, 32.89]], "sites_fractional": [["Si", 0.9623, 0.9541, 0.4083], ["Si", 0.2586, 0.2625, 0.4098], ["Si", 0.9609, 0.4623, 0.4197], ["Si", 0.2761, 0.7485, 0.4167], ["Si", 0.4753, 0.9654, 0.4178], ["Si", 0.7408, 0.2632, 0.4114], ["Si", 0.4725, 0.4612, 0.4092], ["Si", 0.7908, 0.817, 0.4111], ["Si", 0.1132, 0.3756, 0.3737], ["Si", 0.3751, 0.1164, 0.3738], ["Si", 0.127, 0.862, 0.3741], ["Si", 0.376, 0.6166, 0.3704], ["Si", 0.6185, 0.3742, 0.3656], ["Si", 0.8678, 0.12, 0.3727], ["Si", 0.6221, 0.8775, 0.3719], ["Si", 0.8697, 0.6281, 0.3799], ["Si", 0.995, 0.2463, 0.332], ["Si", 0.2474, 0.995, 0.3327], ["Si", 0.9972, 0.7425, 0.3328], ["Si", 0.2431, 0.4968, 0.3312], ["Si", 0.494, 0.2413, 0.3298], ["Si", 0.7459, 0.0002, 0.33], ["Si", 0.5006, 0.7472, 0.3315], ["Si", 0.7514, 0.5066, 0.3321], ["Si", 0.125, 0.125, 0.2894], ["Si", 0.375, 0.375, 0.2894], ["Si", 0.125, 0.625, 0.2894], ["Si", 0.375, 0.875, 0.2894], ["Si", 0.625, 0.125, 0.2894], ["Si", 0.875, 0.375, 0.2894], ["Si", 0.625, 0.625, 0.2894], ["Si", 0.875, 0.875, 0.2894], ["Si", 0.0, 0.0, 0.2481], ["Si", 0.25, 0.25, 0.2481], ["Si", 0.0, 0.5, 0.2481], ["Si", 0.25, 0.75, 0.2481], ["Si", 0.5, 0.0, 0.2481], ["Si", 0.75, 0.25, 0.2481], ["Si", 0.5, 0.5, 0.2481], ["Si", 0.75, 0.75, 0.2481], ["Si", 0.125, 0.375, 0.2067], ["Si", 0.375, 0.125, 0.2067], ["Si", 0.125, 0.875, 0.2067], ["Si", 0.375, 0.625, 0.2067], ["Si", 0.625, 0.375, 0.2067], ["Si", 0.875, 0.125, 0.2067], ["Si", 0.625, 0.875, 0.2067], ["Si", 0.875, 0.625, 0.2067], ["Si", 0.0, 0.25, 0.1654], ["Si", 0.25, 0.0, 0.1654], ["Si", 0.0, 0.75, 0.1654], ["Si", 0.25, 0.5, 0.1654], ["Si", 0.5, 0.25, 0.1654], ["Si", 0.75, 0.0, 0.1654], ["Si", 0.5, 0.75, 0.1654], ["Si", 0.75, 0.5, 0.1654], ["Si", 0.125, 0.125, 0.124], ["Si", 0.375, 0.375, 0.124], ["Si", 0.125, 0.625, 0.124], ["Si", 0.375, 0.875, 0.124], ["Si", 0.625, 0.125, 0.124], ["Si", 0.875, 0.375, 0.124], ["Si", 0.625, 0.625, 0.124], ["Si", 0.875, 0.875, 0.124], ["Si", 0.0029, 0.0002, 0.0824], ["Si", 0.2523, 0.2496, 0.082], ["Si", 0.0066, 0.4958, 0.084], ["Si", 0.244, 0.7588, 0.083], ["Si", 0.5038, 0.9943, 0.082], ["Si", 0.7499, 0.2532, 0.0835], ["Si", 0.4998, 0.5031, 0.0818], ["Si", 0.7502, 0.7471, 0.0817], ["Si", 0.13, 0.3752, 0.0399], ["Si", 0.385, 0.13, 0.0417], ["Si", 0.1197, 0.8782, 0.037], ["Si", 0.3709, 0.636, 0.0439], ["Si", 0.63, 0.381, 0.0406], ["Si", 0.885, 0.1339, 0.0437], ["Si", 0.6232, 0.8639, 0.0377], ["Si", 0.8853, 0.6221, 0.0441], ["Si", 0.9911, 0.2688, 0.9979], ["Si", 0.2785, 0.9874, 0.0029], ["Si", 0.0136, 0.7246, 0.9975], ["Si", 0.229, 0.5332, 0.004], ["Si", 0.5342, 0.2329, 0.9999], ["Si", 0.739, 0.0242, 0.0085], ["Si", 0.471, 0.7579, 0.9951], ["Si", 0.7892, 0.476, 0.0035], ["O", 0.2461, 0.7612, 0.8342], ["O", 0.68, 0.1848, 0.8989], ["O", 0.3193, 0.0255, 0.658], ["Si", 0.9237, 0.6629, 0.8159], ["Si", 0.2624, 0.36, 0.7092], ["O", 0.3586, 0.3708, 0.4202], ["Ga", 0.7584, 0.2903, 0.8644], ["Ga", 0.9927, 0.4466, 0.7079], ["N", 0.7625, 0.5542, 0.62], ["Ga", 0.5849, 0.6039, 0.6139], ["O", 0.9429, 0.9125, 0.7294], ["Si", 0.5461, 0.1586, 0.4749], ["O", 0.8568, 0.4045, 0.8915], ["N", 0.4493, 0.6511, 0.5796], ["Ga", 0.3135, 0.0647, 0.8594], ["Si", 0.7049, 0.1494, 0.6079], ["O", 0.7629, 0.8587, 0.4591], ["O", 0.8044, 0.1846, 0.7338], ["Si", 0.295, 0.6089, 0.5869], ["O", 0.6141, 0.4212, 0.5255], ["O", 0.1894, 0.2034, 0.4496], ["N", 0.9342, 0.6607, 0.8703], ["N", 0.6832, 0.5795, 0.8911], ["Si", 0.3891, 0.964, 0.9349], ["N", 0.054, 0.8801, 0.6524], ["Si", 0.8402, 0.4021, 0.7881], ["N", 0.3461, 0.9123, 0.8901], ["O", 0.066, 0.2052, 0.959], ["Si", 0.8577, 0.9388, 0.488], ["Si", 0.3863, 0.5741, 0.9309], ["Si", 0.832, 0.5366, 0.8717], ["O", 0.5077, 0.2665, 0.9523], ["O", 0.2091, 0.7037, 0.6125], ["O", 0.7325, 0.5613, 0.9682], ["Si", 0.1432, 0.7917, 0.7969], ["Si", 0.3296, 0.4256, 0.7901], ["O", 0.0455, 0.903, 0.8036], ["O", 0.0852, 0.7345, 0.5088], ["Si", 0.5307, 0.966, 0.5749], ["N", 0.8414, 0.2632, 0.8141], ["O", 0.9562, 0.4061, 0.7583], ["O", 0.2702, 0.0677, 0.955], ["Si", 0.2262, 0.6874, 0.5045], ["O", 0.8295, 0.1665, 0.5804], ["Si", 0.4767, 0.7312, 0.5358], ["Si", 0.3214, 0.1008, 0.6166], ["O", 0.6317, 0.2729, 0.5916], ["O", 0.1638, 0.1081, 0.8853], ["O", 0.4266, 0.3405, 0.559], ["N", 0.1385, 0.4076, 0.68], ["O", 0.5373, 0.0159, 0.4598], ["O", 0.867, 0.3443, 0.6743], ["O", 0.2405, 0.0374, 0.5098], ["O", 0.726, 0.1692, 0.656], ["Si", 0.5107, 0.4882, 0.6764], ["O", 0.524, 0.632, 0.6661], ["N", 0.3829, 0.0008, 0.5799], ["O", 0.7001, 0.4046, 0.7674], ["N", 0.61, 0.3809, 0.8431], ["Si", 0.2547, 0.7899, 0.883], ["Si", 0.9134, 0.9064, 0.7777], ["O", 0.8234, 0.0174, 0.7912], ["Ga", 0.4099, 0.6963, 0.8042], ["Si", 0.1231, 0.2239, 0.5635], ["Si", 0.9007, 0.5838, 0.5959], ["O", 0.7605, 0.5284, 0.4782], ["O", 0.3335, 0.5703, 0.7817], ["O", 0.5699, 0.6549, 0.5073], ["Si", 0.7819, 0.4798, 0.6689], ["O", 0.8579, 0.3543, 0.4207], ["Si", 0.54, 0.1745, 0.9124], ["O", 0.3101, 0.4966, 0.964], ["O", 0.3802, 0.0068, 0.733], ["O", 0.2983, 0.6649, 0.9057], ["O", 0.402, 0.202, 0.4787], ["O", 0.0169, 0.1637, 0.5354], ["Si", 0.1778, 0.1799, 0.9268], ["Si", 0.8716, 0.1845, 0.5341], ["O", 0.1228, 0.6259, 0.9863], ["N", 0.9422, 0.7654, 0.9535], ["N", 0.8438, 0.5297, 0.8189], ["N", 0.2711, 0.4695, 0.6102], ["O", 0.3714, 0.2373, 0.6268], ["N", 0.9051, 0.5763, 0.5425], ["Si", 0.2373, 0.9935, 0.5574], ["O", 0.3908, 0.4355, 0.6985], ["Si", 0.2812, 0.0701, 0.7032], ["Si", 0.8774, 0.471, 0.5034], ["O", 0.2928, 0.217, 0.7042], ["O", 0.2435, 0.3122, 0.9163], ["Si", 0.6558, 0.6457, 0.9367], ["O", 0.1479, 0.8805, 0.5692], ["Si", 0.1025, 0.812, 0.6126], ["O", 0.8165, 0.0731, 0.5051], ["O", 0.9494, 0.1021, 0.6769], ["O", 0.462, 0.8424, 0.7879], ["Si", 0.5665, 0.3002, 0.549], ["Si", 0.6169, 0.5245, 0.4906], ["Si", 0.3503, 0.9301, 0.7734], ["O", 0.2144, 0.2735, 0.527], ["O", 0.2973, 0.3873, 0.8379], ["O", 0.0617, 0.6666, 0.7949], ["N", 0.6388, 0.0161, 0.6016], ["O", 0.6277, 0.182, 0.7888], ["O", 0.8857, 0.3715, 0.9855], ["O", 0.9875, 0.4845, 0.4687], ["O", 0.554, 0.8561, 0.5437], ["O", 0.8548, 0.3287, 0.518], ["O", 0.3456, 0.7745, 0.5152], ["Si", 0.3488, 0.3342, 0.8807], ["Si", 0.9778, 0.7753, 0.9013], ["O", 0.5163, 0.0367, 0.932], ["O", 0.5828, 0.1735, 0.5233], ["Si", 0.1271, 0.4295, 0.6284], ["N", 0.3754, 0.8793, 0.9787], ["O", 0.6957, 0.7893, 0.9413], ["O", 0.144, 0.0284, 0.7137], ["O", 0.1168, 0.8197, 0.897], ["O", 0.4385, 0.4627, 0.8987], ["O", 0.9761, 0.966, 0.4583], ["N", 0.6402, 0.2377, 0.4464], ["Si", 0.7769, 0.1566, 0.782], ["N", 0.4232, 0.1974, 0.878], ["O", 0.8839, 0.8434, 0.525], ["O", 0.4581, 0.3577, 0.7786], ["O", 0.5317, 0.5032, 0.4516], ["O", 0.6489, 0.4411, 0.6876], ["Si", 0.8231, 0.8651, 0.9407], ["O", 0.8763, 0.563, 0.6942], ["O", 0.3012, 0.0247, 0.8073], ["O", 0.2392, 0.828, 0.7619], ["O", 0.9746, 0.7314, 0.5884], ["O", 0.2295, 0.378, 0.7571], ["O", 0.8517, 0.7767, 0.7936], ["O", 0.0808, 0.3233, 0.5966], ["N", 0.19, 0.1098, 0.589], ["O", 0.8104, 0.9871, 0.9669], ["Si", 0.9648, 0.725, 0.5368], ["Si", 0.0217, 0.9731, 0.6907], ["Si", 0.596, 0.3299, 0.7938], ["N", 0.504, 0.6565, 0.9531], ["O", 0.2397, 0.585, 0.5401], ["Si", 0.838, 0.1948, 0.6864], ["O", 0.5048, 0.4373, 0.6279], ["O", 0.6415, 0.1301, 0.9971], ["O", 0.2349, 0.6613, 0.4557], ["O", 0.8785, 0.8897, 0.8957], ["Si", 0.5682, 0.5135, 0.8633], ["N", 0.3715, 0.86, 0.4257], ["Si", 0.2618, 0.178, 0.4925], ["O", 0.0125, 0.5248, 0.6214], ["O", 0.4964, 0.6239, 0.8434], ["Si", 0.3894, 0.3688, 0.6054]]}, "definitions": "The barrier for holes is the channel's valence edge less the insulator's, and that for electrons is the insulator's conduction edge less the channel's. By our own rule, the glass's valence edge passes over one filled level for every 20 anions, which in oxides usually puts it 0.2 to 0.7 eV under the highest, and with nitrogen can put it further. Its conduction edge passes over up to as many empty levels that are spread over fewer than ten atoms.", "run_times": ["r²SCAN and HSE06 on the channel's crystal in our DFT code (8 atoms): 26 s on 16 vCPUs (Intel Xeon).", "melt, quench and vibrations of the glass with PET-MAD, 6 runs (119 atoms): 2,761 to 3,071 s each on 4 vCPUs (AMD EPYC).", "r²SCAN relaxation of the glass in our DFT code, 5 runs (119 atoms): 201 to 391 s each on 16 vCPUs (Intel Xeon).", "levels of the glass in our DFT code, once with HSE06 and twice with dielectric-dependent PBE0, 5 runs (119 atoms): 186 to 902 s each on 16 vCPUs (AMD EPYC, Intel Xeon).", "r²SCAN relaxation of the glass in our DFT code, with no result: 1,004 s on 16 vCPUs (Intel Xeon).", "melt and quench of the insulator on the channel with PET-MAD, 10 runs (241 atoms): 746 to 1,467 s each on 16 vCPUs (AMD EPYC, Intel Xeon).", "r²SCAN relaxation of the stack in our DFT code, 10 runs (241 atoms): 98 to 322 s each on 16 vCPUs (AMD EPYC, Intel Xeon)."]}